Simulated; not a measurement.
{"formula": "Sc6Ni5Ge", "space_group": "Immm", "property": "electric field gradients and quadrupole couplings", "method": {"name": "r²SCAN", "program": "our DFT code", "known_error": "In our tests on 74 crystals, 83 quadrupole couplings of various elements lay typically 10% from the measured ones, and within 25% four times in five, though small ones can be far off."}, "notes": ["The gradients are for atoms at rest. Vzz is the tensor's principal value of largest size. A coupling is the size of eQVzz/h, for the isotope's tabulated quadrupole moment Q (Stone, IAEA, INDC(NDS)-0833, 2021). A site's number counts its element's sites in the structure's order."], "caution": "Some of these results are doubtful; see the notes after them.", "values": {"sites": {"Sc1": {"Vzz_1e21_V_per_m2": 0.66, "asymmetry": 0.64, "Vzz_axis": "along a", "isotope": "45Sc", "quadrupole_coupling_size_MHz": 3.49, "highest_NQR_line_MHz": 0.716}, "Sc2": {"Vzz_1e21_V_per_m2": 0.38, "asymmetry": 0.79, "Vzz_axis": "along its bonds to Ge and Ni", "isotope": "45Sc", "quadrupole_coupling_size_MHz": 2.03, "highest_NQR_line_MHz": 0.406}, "Ni1": {"Vzz_1e21_V_per_m2": 1.82, "asymmetry": 0.6, "isotope": "61Ni", "quadrupole_coupling_size_MHz": 7.15, "highest_NQR_line_MHz": 3.78}, "Ni2": {"Vzz_1e21_V_per_m2": 0.4, "asymmetry": 0.24, "isotope": "61Ni", "quadrupole_coupling_size_MHz": 1.56, "highest_NQR_line_MHz": 0.788}, "Ni3": {"Vzz_1e21_V_per_m2": -0.77, "asymmetry": 0.19, "isotope": "61Ni", "quadrupole_coupling_size_MHz": 3.02, "highest_NQR_line_MHz": 1.52}, "Ge": {"Vzz_1e21_V_per_m2": -1.95, "asymmetry": 0.94, "isotope": "73Ge", "quadrupole_coupling_size_MHz": 9.23, "highest_NQR_line_MHz": 1.42}}}, "structure": {"cell": {"a": 4.475, "b": 6.415, "c": 13.457}, "sites": [["Sc", "4g", 0, 0.2393, 0], ["Sc", "8l", 0, 0.2547, 0.3296], ["Ni", "2b", 0, 0.5, 0.5], ["Ni", "4i", 0, 0, 0.1665], ["Ni", "4j", 0.5, 0, 0.3352], ["Ge", "2c", 0.5, 0.5, 0]], "relaxed_in": "r²SCAN", "starting_structure": "a calculated one from the Alexandria database"}, "ground_state": {"method": "r²SCAN", "program": "our DFT code", "energy_above_hull_meV_per_atom": 57, "magnetic_order": "none"}, "notes_on_the_results": {"notes": ["The gradient at Ni1, Ni2 and Ni3 is less sure than the known error says. In our repeats of gradients over 0.3 × 10²¹ V/m² that passed our other checks, our DFT code's and VASP's sizes differed by over a quarter at 17 of 48 sites of Ni and 12 of 44 of Ir, against 4% of all others.", "At Ni1, Ni2, Ni3 and Ge, a coarser mesh of k-points may change the gradient by up to a quarter, or by 0.04 × 10²¹ V/m² where it is small.", "Where the asymmetry is near 1, Vzz's sign and axis say little."]}, "run_times": {"this_property": ["Our DFT code, r²SCAN single point with electric field gradients, 2 runs (12 atoms): 22 s (480 k-points) and 69 s (960 k-points) on 16 vCPUs (Intel Xeon)."]}}